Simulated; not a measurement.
{"formula": "C24H12B2N4S4", "space_group": "P-1", "property": "orbital make-up of the electronic states", "method": {"name": "r²SCAN+rVV10, with Löwdin's projections of the states", "program": "our DFT code", "known_error": "In our tests on 61 crystals, our DFT code and VASP agreed within 0.05 eV on a centre and 1 point on a share nine times in ten, but another choice of orbitals often changes a share by 10 to 60% of itself, and typically moves a centre by 0.1 eV, or by 0.3 for an early metal's d and 0.7 for a metal's p."}, "notes": ["Our DFT code projects the states on free atoms' orbitals, made orthogonal by Löwdin's method, and our own script averages over energy, so counts and shares are approximate.", "A shell's centre is the mean energy of the middle 80% of its filled states, over all its element's atoms, and its marks are the means around their 10% and 90% points. Its count includes its share of the bonds, so a formally empty shell has one too.", "What a shell has below the lowest energy that is counted, as in the 2s bands of N, O and F, is left out, so its count can be short.", "Energies are from the valence-band top, and states are counted down to −12 eV. A shell may have gaps between its marks, so its centre is a mean and needn't be a level. Weight in a distant band can pull a mark far out, and the centre too.", "The shares of the highest filled and the lowest empty state are means over any states that are degenerate with them. Those within 0.3 eV can differ, since a flatter band nearby can outweigh that state.", "The rest of the states lies in shells that aren't named, such as most elements' outer s, or in no orbital, as between the atoms."], "caution": "The crystal's structure or ground state is in some doubt; see the notes after the results.", "values": {"filled_shells": {"C 2p": {"electrons_per_atom": 2.7, "centre_eV": -5.03, "lower_mark_eV": -9.8, "upper_mark_eV": -1.3}, "H 1s": {"electrons_per_atom": 0.7, "centre_eV": -5.8, "lower_mark_eV": -9.6, "upper_mark_eV": -3.0}, "B 2p": {"electrons_per_atom": 2.0, "centre_eV": -3.29, "lower_mark_eV": -7.4, "upper_mark_eV": -0.9}, "N 2p": {"electrons_per_atom": 3.5, "centre_eV": -3.84, "lower_mark_eV": -5.0, "upper_mark_eV": -2.4}, "S 3p": {"electrons_per_atom": 4.0, "centre_eV": -3.07, "lower_mark_eV": -6.7, "upper_mark_eV": -0.7}}, "shares_within_0.3_eV_of_the_valence_band_top_percent": {"C 2p": 60, "S 3p": 31, "B 2p": 7, "N 2p": 2, "the rest": 1}, "shares_within_0.3_eV_of_the_conduction_band_bottom_percent": {"C 2p": 70, "N 2p": 27, "S 3p": 1, "B 2p": 1, "the rest": 1}, "shares_of_the_highest_filled_state_percent": {"C 2p": 58, "S 3p": 31, "B 2p": 10, "N 2p": 1, "the rest": 1}, "shares_of_the_lowest_empty_state_percent": {"C 2p": 69, "N 2p": 28, "S 3p": 1, "B 2p": 1, "the rest": 1}}, "structure": {"cell": {"a": 7.808, "b": 8.354, "c": 9.508, "alpha": 70.18, "beta": 72.29, "gamma": 87.41}, "sites": [["C", "2i", 0.021, 0.3597, 0.1622], ["C", "2i", 0.0531, 0.5481, 0.609], ["C", "2i", 0.1052, 0.5937, 0.7185], ["C", "2i", 0.109, 0.9106, 0.2242], ["C", "2i", 0.1322, 0.4505, 0.3865], ["C", "2i", 0.1316, 0.8353, 0.1111], ["C", "2i", 0.1832, 0.4977, 0.4913], ["C", "2i", 0.2519, 0.9202, 0.2811], ["C", "2i", 0.2858, 0.5926, 0.7198], ["C", "2i", 0.2966, 0.7714, 0.0529], ["C", "2i", 0.4173, 0.8548, 0.2231], ["C", "2i", 0.4402, 0.7816, 0.1073], ["H", "2i", -0.0179, 0.962, 0.2683], ["H", "2i", 0.0205, 0.8269, 0.0673], ["H", "2i", 0.2321, 0.4122, 0.2987], ["H", "2i", 0.3235, 0.4964, 0.4868], ["H", "2i", 0.3142, 0.7139, 0.9633], ["H", "2i", 0.4315, 0.2663, 0.9387], ["B", "2i", 0.4619, 0.9739, 0.4372], ["N", "2i", 0.1237, 0.3228, 0.0629], ["N", "2i", 0.4335, 0.5941, 0.7214], ["S", "2i", 0.2391, 0.0131, 0.4229], ["S", "2i", 0.4133, 0.1301, 0.6956]], "relaxed_in": "r²SCAN+rVV10", "starting_structure": "a measured one from the Crystallography Open Database"}, "ground_state": {"method": "r²SCAN+rVV10", "program": "our DFT code", "energy_above_hull_meV_per_atom": 362, "magnetic_order": "none"}, "notes_on_the_results": {"notes": ["The remaining notes are on the crystal's structure and ground state.", "In our tests on crystals of molecules, so narrow a gap in r²SCAN+rVV10 was typically 25 to 40% narrower than HSE06's, which may itself be too narrow."]}, "run_times": {"this_property": ["Our DFT code, r²SCAN+rVV10 single point with density of states (46 atoms, 4×4×4 k-mesh, 392-point k-mesh for the density of states): 1.8 min on 16 vCPUs (AMD EPYC)."]}}